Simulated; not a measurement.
{"formula": "Rb2ZrSe3", "space_group": "Cmcm", "property": "Bader charges", "method": {"name": "r²SCAN+rVV10, with Bader's analysis of the density", "program": "our DFT code", "known_error": "In our tests on over 100 crystals, our DFT code's and VASP's mean charges of an element differed by 0.01 e in the median, and by about 0.3 e at most, in perchlorates, where our DFT code's match a calculation with all the electrons."}, "notes": ["A Bader charge is not an oxidation state: in a salt it's usually smaller, and in an alloy it also counts how the atoms share the space.", "Our own script averages the atoms' charges, and gives any maximum of the density on a bond between two like atoms of a non-metal or metalloid to those atoms.", "The remaining notes are on the crystal's structure and ground state.", "The gap in r²SCAN+rVV10 is typically 20 to 30% too narrow, by our tests."], "caution": "The crystal's structure or ground state is in some doubt; see the notes after the results.", "structure": {"cell": {"a": 12.544, "b": 9.136, "c": 7.108}, "sites": [["Rb", "8g", 0.1562, 0.1674, 0.25], ["Zr", "4c", 0, 0.5857, 0.25], ["Se", "4c", 0, 0.8562, 0.25], ["Se", "8e", 0.3557, 0, 0]], "relaxed_in": "r²SCAN+rVV10", "starting_structure": "a calculated one from the Alexandria database"}, "values": {"mean_charges_e": {"Rb": 0.82, "Zr": 1.97, "Se": -1.2}, "mean_basin_volumes_Å3": {"Rb": 30.1, "Zr": 14.9, "Se": 42.8}}, "ground_state": {"method": "r²SCAN+rVV10", "program": "our DFT code", "energy_above_hull_meV_per_atom": 0, "magnetic_order": "none"}, "notes_on_the_results": {"notes": ["The remaining notes are on the crystal's structure and ground state.", "Learned potentials relaxed some other structures of this formula and put them higher, and DFT didn't calculate them, so one may still be lower."]}, "run_times": {"this_property": ["Our DFT code, r²SCAN+rVV10 single point with Bader charges (12 atoms, 90 k-points): 44 s on 4 vCPUs (Intel Xeon)."]}}